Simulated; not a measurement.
{"title": "HF breaking the Si–O back bond of (*O)₃Si(OH), with NH₃ as the proton's relay, on amorphous SiO₂ with 4.1 OH per nm², at site 3", "sort": "cleavage of a back bond", "process": "chemical etching, by neutral molecules or atoms in a vacuum, with no ions, light or solvent", "equation": "(*O)₃Si(OH) + HF(g) + NH₃(g) → (*O)₂SiF(OH) + *OH + NH₃(g)", "notation": "A star marks an atom that is bound to the rest of the solid, a dot a dangling bond, and (g) one molecule or atom in the gas.", "surface": "amorphous SiO₂ with 4.1 OH per nm². The values are those of this slab's site 3 alone, and a glass's other sites can differ widely, even with the same formula.", "molecules": ["HF, hydrogen fluoride", "NH₃, ammonia"], "series": [{"series": "A molecule breaks one of a surface atom's bonds (the etchant: HF; the surface: amorphous SiO₂ with 4.1 OH per nm²; the site: 3; the bond: to *O (a back bond); the atom's end groups: (OH); the atom's bonds to the solid: 3)", "what_changes": "the proton's relay", "here": "NH₃"}, {"series": "A molecule breaks one of a surface atom's bonds (the etchant: HF; the proton's relay: NH₃; the surface: amorphous SiO₂ with 4.1 OH per nm²; the site: 3; the bond: to *O (a back bond); the atom's bonds to the solid: 3)", "what_changes": "the atom's end groups", "here": "(OH)"}, {"series": "A molecule breaks one of a surface atom's bonds (the etchant: HF; the proton's relay: NH₃; the atom's end groups: (OH); the atom's bonds to the solid: 3; the kind of bond: one to the solid)", "what_changes": "the surface and its site, and where an atom has unlike bonds the one that breaks", "here": "amorphous SiO₂ with 4.1 OH per nm²; site 3; (*O)₃Si(OH); bond to *O (a back bond)"}], "method": {"slab": "The slab was cut from a glass that the learned potential PET-MAD-S 1.6 quenched from the melt, and that r²SCAN+rVV10 relaxed to zero stress. Its lower part is held, and the cut bonds there are capped with H or OH. That potential chose which silanols to condense, and annealed the top, and r²SCAN+rVV10 then chose among several forms. For this record DFT relaxed all but the 34 held atoms of the slab's 101 (Si₂₉H₁₂O₆₀), in a periodic cell of 12.05 by 12.04 Å at 91° (1.45 nm²) that is 27.5 Å high.", "dft": "Plane-wave PAW DFT, with a cutoff of 570 eV (around which the plane waves fade out), the Γ point alone, Gaussian smearing of 0.01 eV and a dipole correction. Each gas is one molecule in a box, at the same cutoff. Structures were converged on r²SCAN+rVV10's own forces, to 0.03 eV/Å unless a doubt says otherwise, by our optimiser, in which a learned potential only chooses the next point. Each energy is then a single point with a search for lower electronic states, magnetic ones included. The values in HSE06-D3(BJ), rev-vdW-DF2, RPBE and ωB97M-V are such single points on r²SCAN+rVV10's structures, and not those methods' own minima or saddles. RPBE has no dispersion term, so can put a state that dispersion binds, as it does a large adsorbed molecule, far too high.", "search": "Paths were searched with the potential PET-MAD (PET-MAD-S 1.6, learned from r²SCAN without spin), with D3(BJ) added. From 3 choices of reacting atoms it relaxed 179 poses with the bonds half made, tried to climb from 28 of them to saddles, and drove the bonds from 16 other starts, and found 11 paths, repeats included. 7 of the lowest paths were then tried in DFT. The record gives one that runs downhill from the gas if there is one, and otherwise the lowest, preferring those without side reactions. Each saddle has a negative curvature in DFT, and was followed down on both sides. A lower path, or another reaction altogether, may exist. Any barrier between the gas and the path's start wasn't searched for in DFT. Beside those counts, a second search from 40 new starts, with another learned potential, offered DFT two further paths. The lowest product was also sought by a second search, from new starts. Adsorbed forms were then sought again, by 236 relaxations on PET-MAD, this time also keeping those in which a proton passes to a base. DFT relaxed 3 of the new forms.", "clusters": "A value “on a cluster” is the slab's in ωB97M-V, plus the named method's less ωB97M-V's on H10FNO4Si2, which is cut from each structure around the reacting atoms, with H on its 5 cut bonds. A gas is its own cluster. Those runs are the DFT code's, all-electron and scalar-relativistic, with the functionals in x2c-TZVPPall with added diffuse functions, and with no counterpoise correction. CCSD(T) is on restricted Hartree–Fock orbitals, with a frozen core and frozen natural orbitals, in x2c-TZVPPall, and MP2 adds the step to x2c-QZVPPall with diffuse functions, without extrapolating. Whatever the cluster leaves out, such as most of a molecule's binding by dispersion, stays the hybrid's. As a test of the cut, the change from r²SCAN+rVV10 to ωB97M-V in the reaction energy differs by 0.02 eV between cluster and slab, or 2% of that value. The lowest product has a cluster of its own, around its reacting atoms and any other changed bonds, which is cut from the surface before the step too. No test of that cut is given.", "zero_point_terms": "They are harmonic, from the vibrations of 13 atoms at and around the reacting bonds, with all the others held.", "warnings": "The optimiser's points go through the program's interface for dynamics, which can warn of a trajectory's energy whenever the search jumps to an unrelated structure. A real change of electronic state at a given structure shows against its single point, and is then listed as a doubt."}, "known_errors": ["Where 17 saddles from the same search were set against experiments, mostly for small molecules on silicon and metals, r²SCAN+rVV10's energy from the gas was off by 0.38 eV on average (70% of their mean size), and too low in 16. Against seven measured activation energies of eliminations from silanes, halodisilanes and germanes in the gas, r²SCAN+rVV10 with zero-point terms was off by 0.18 eV on average (8%), and missed our mark on the changes between like reactions (0.28 eV off, or about 100% of their mean size). On those molecules ωB97M-V (7%) and CCSD(T) (5%) met our marks. The highest step of one atom's removal didn't predict the measured activation energies of eight whole etches of Si and SiO₂, and missed our mark. Three of those, all by halogens or their atoms, had a stage for which no path to a stable product was found, and the other five were off by 0.8 eV on average (about 80%).", "In a random 44 steps with a whole barrier, a harder search from another seed moved that by a mean 0.04 eV (3%), and lowered no highest saddle by over 0.05 eV, but in two it found only a barrier 0.3 or 0.5 eV (5 or 48%) higher. Of eight with a partial or stray path, it lowered one by 1.05 eV (75% of those barriers' mean). Of 11 with no barrier, it gave a saddle in one. ", "Energies are electronic ones, extrapolated to no smearing, with no zero-point, thermal or entropy terms and no spin–orbit coupling. They hold for this slab and coverage, and the slab's size wasn't varied for this case.", "A lower adsorbed form may still lie nearby. "], "doubts": ["This is one patch of 1.5 nm² of one glass, whose sites differ from each other and from other patches'. It has strained small rings, and hollows about 5 Å deep.", "Some of these results are doubtful; see the notes after them."], "reacting_bonds": {"mechanism_searched": "The reacting Si atom gains F, and the O atom from which it parts gains H. The proton goes by way of NH₃, which takes it and gives up one of its own.", "site_and_mechanism": "by a relay", "bonds_to_form": ["Si79–F102", "N104–H103", "O80–H105"], "bonds_to_break": ["F102–H103", "N104–H105", "Si79–O80"]}, "outcome": "Two saddles were found on the path. The step's largest rise is from the adsorbed complex to the products apart.", "values": [{"quantity": "barrier, for a later part of the step", "definition": "The energy of saddle 1 less that of the adsorbed complex. It's the path's largest rise from a minimum to a later saddle. The path itself starts 0.26 eV above the latter, and no barrier between those two was calculated. Each method takes its own largest such value, among the sound states that it calculated, so in HSE06-D3(BJ), rev-vdW-DF2, RPBE and ωB97M-V it's from the adsorbed complex to saddle 2.", "eV": {"r²SCAN+rVV10": 0.77, "CCSD(T) on a cluster": 0.78, "HSE06-D3(BJ)": 0.92, "rev-vdW-DF2": 0.9, "RPBE": 1.28, "ωB97M-V": 0.77}, "agreement": "The slab's 4 methods with dispersion span 0.15 eV, or 19% of r²SCAN+rVV10's value.", "zero_point_term_to_add_eV": {"r²SCAN+rVV10": -0.02}}, {"quantity": "saddle's energy from the gas, for a later part of the step", "definition": "The energy of saddle 1 less that of the reactants apart. It's negative where the saddle lies below the gas's level. Each method takes its own largest such value, among the sound states that it calculated, so in HSE06-D3(BJ), RPBE and ωB97M-V it's from the reactants apart to saddle 2.", "eV": {"r²SCAN+rVV10": -1.06, "CCSD(T) on a cluster": -0.77, "HSE06-D3(BJ)": -0.84, "rev-vdW-DF2": -0.92, "RPBE": 0.08, "ωB97M-V": -0.85}, "agreement": "The slab's 4 methods with dispersion agree on the sign, and span 0.22 eV, or 21% of r²SCAN+rVV10's value. RPBE, without dispersion, has the opposite sign to r²SCAN+rVV10.", "zero_point_term_to_add_eV": {"r²SCAN+rVV10": 0.16}}, {"quantity": "reverse barrier, for a part of the step", "definition": "The energy of saddle 1 less that of the path's end. It's the largest such rise on the way back from the path's end. Each method takes its own largest such value, among the sound states that it calculated, so in HSE06-D3(BJ), RPBE and ωB97M-V it's from the path's end to saddle 2.", "eV": {"r²SCAN+rVV10": 0.58, "CCSD(T) on a cluster": 0.71, "HSE06-D3(BJ)": 0.61, "rev-vdW-DF2": 0.49, "RPBE": 0.68, "ωB97M-V": 0.65}, "agreement": "The slab's 4 methods with dispersion span 0.16 eV, or 28% of r²SCAN+rVV10's value.", "zero_point_term_to_add_eV": {"r²SCAN+rVV10": -0.04}}, {"quantity": "largest rise", "definition": "Each method's own largest rise from one state to a later one, between the reactants and the products, among the states that it calculated. In r²SCAN+rVV10 it's from the adsorbed complex to the products apart. In r²SCAN+rVV10 its surface after the step lies 0.75 eV above the lowest product found, so a better way to the gas may need up to that much less.", "eV": {"r²SCAN+rVV10": 0.91, "CCSD(T) on a cluster": 0.78, "HSE06-D3(BJ)": 1.01, "rev-vdW-DF2": 1.11, "RPBE": 1.28, "ωB97M-V": 0.77}, "agreement": "The slab's 4 methods with dispersion span 0.34 eV, or 37% of r²SCAN+rVV10's value.", "zero_point_term_to_add_eV": {"r²SCAN+rVV10": -0.08}}, {"quantity": "adsorption energy", "definition": "The energy of the adsorbed complex less that of the reactants apart. It's negative where the gas binds, and includes a proton's move to a base. Only places near the reacting sites were searched.", "eV": {"r²SCAN+rVV10": -1.83, "CCSD(T) on a cluster": -1.55, "HSE06-D3(BJ)": -1.76, "rev-vdW-DF2": -1.81, "RPBE": -1.2, "ωB97M-V": -1.63}, "agreement": "The slab's 4 methods with dispersion agree on the sign, and span 0.20 eV, or 11% of r²SCAN+rVV10's value. RPBE, without dispersion, has the same sign as r²SCAN+rVV10.", "zero_point_term_to_add_eV": {"r²SCAN+rVV10": 0.17}}, {"quantity": "reaction energy", "definition": "The energy of the products apart less that of the reactants apart. It's negative where the step releases energy. The surface after was relaxed from this path's end, and may not be in its lowest form.", "eV": {"r²SCAN+rVV10": -0.92, "CCSD(T) on a cluster": -0.84, "HSE06-D3(BJ)": -0.74, "rev-vdW-DF2": -0.71, "RPBE": -0.24, "ωB97M-V": -0.85}, "agreement": "The slab's 4 methods with dispersion agree on the sign, and span 0.21 eV, or 23% of r²SCAN+rVV10's value. RPBE, without dispersion, has the same sign as r²SCAN+rVV10.", "zero_point_term_to_add_eV": {"r²SCAN+rVV10": 0.09}}, {"quantity": "reaction energy to the lowest product found", "definition": "The same equation's energy, to the lowest product of a separate search over sites and conformers, which a learned potential proposed and DFT relaxed. No path to that product was calculated. This case's series take this value. Its route or site: by a relay. In it O68 is bonded to H105 and Si62; Si79 is bonded to F102, O100, O70 and O80; F102 is bonded to Si79; H105 is bonded to O68.", "eV": {"r²SCAN+rVV10": -1.68, "CCSD(T) on a cluster": -1.61, "HSE06-D3(BJ)": -1.56, "rev-vdW-DF2": -1.55, "RPBE": -1.27, "ωB97M-V": -1.64}, "agreement": "The slab's 4 methods with dispersion agree on the sign, and span 0.13 eV, or 8% of r²SCAN+rVV10's value. RPBE, without dispersion, has the same sign as r²SCAN+rVV10."}, {"quantity": "reaction energy before anything leaves", "definition": "The energy of the path's end less that of the reactants apart.", "eV": {"r²SCAN+rVV10": -1.64, "CCSD(T) on a cluster": -1.48, "HSE06-D3(BJ)": -1.45, "rev-vdW-DF2": -1.41, "RPBE": -0.6, "ωB97M-V": -1.5}, "agreement": "The slab's 4 methods with dispersion agree on the sign, and span 0.23 eV, or 14% of r²SCAN+rVV10's value. RPBE, without dispersion, has the same sign as r²SCAN+rVV10.", "zero_point_term_to_add_eV": {"r²SCAN+rVV10": 0.2}}, {"quantity": "desorption energy of what leaves", "definition": "The energy of the products apart less that of the path's end. It includes the surface's relaxation afterwards, and no barrier to it was searched for. In r²SCAN+rVV10 its surface after the step lies 0.75 eV above the lowest product found, so a better way to the gas may need up to that much less.", "eV": {"r²SCAN+rVV10": 0.72, "CCSD(T) on a cluster": 0.64, "HSE06-D3(BJ)": 0.71, "rev-vdW-DF2": 0.7, "RPBE": 0.37, "ωB97M-V": 0.65}, "agreement": "The slab's 4 methods with dispersion agree on the sign, and span 0.07 eV, or 10% of r²SCAN+rVV10's value. RPBE, without dispersion, has the same sign as r²SCAN+rVV10.", "zero_point_term_to_add_eV": {"r²SCAN+rVV10": -0.1}}], "rate_constants": {"about": "log₁₀ of rates in s⁻¹ over one saddle at one site, by harmonic transition-state theory. Each takes its method's energies, and r²SCAN+rVV10's quantum vibrations of the atoms that the zero-point terms cover, with those under 50 cm⁻¹ raised to that. The spread is that of the methods with dispersion. It isn't the whole error, since tunnelling, other paths, anharmonic motion and the other atoms' entropy are left out. None is given where a barrier is too low for the theory, or from a molecule that the method binds by under 3kT. They haven't been checked against measurements, and aren't rates of growth or etching.", "tables": [{"of": "From the adsorbed complex over saddle 1. That saddle is only a later part's, and an earlier one may lie higher. The products lie above this saddle, so the whole step can be far slower. In RPBE another of the path's rises is larger, so there the step can be slower than this.", "rates": [{"celsius": 25, "log10_per_second": {"r²SCAN+rVV10": -0.4, "CCSD(T) on a cluster": -0.6, "HSE06-D3(BJ)": -2.4, "rev-vdW-DF2": -2.5, "RPBE": -4.1, "ωB97M-V": 0.0}, "spread_in_decades": 2.5}, {"celsius": 250, "log10_per_second": {"r²SCAN+rVV10": 5.2, "CCSD(T) on a cluster": 5.1, "HSE06-D3(BJ)": 4.0, "rev-vdW-DF2": 4.0, "RPBE": 3.1, "ωB97M-V": 5.4}, "spread_in_decades": 1.4}, {"celsius": 600, "log10_per_second": {"r²SCAN+rVV10": 8.2, "CCSD(T) on a cluster": 8.1, "HSE06-D3(BJ)": 7.5, "rev-vdW-DF2": 7.5, "RPBE": 7.0, "ωB97M-V": 8.4}, "spread_in_decades": 0.9}]}, {"of": "Backwards from the path's end over saddle 1. The molecule can desorb instead, so this doesn't rank gases by how readily they react. That saddle is only a later part's, and an earlier one may lie higher. In RPBE another of the path's rises is larger, so there the step can be slower than this.", "rates": [{"celsius": 25, "log10_per_second": {"r²SCAN+rVV10": 3.1, "CCSD(T) on a cluster": 0.9, "HSE06-D3(BJ)": 3.1, "rev-vdW-DF2": 4.8, "RPBE": 6.4, "ωB97M-V": 2.5}, "spread_in_decades": 3.9}, {"celsius": 250, "log10_per_second": {"r²SCAN+rVV10": 7.1, "CCSD(T) on a cluster": 5.8, "HSE06-D3(BJ)": 7.1, "rev-vdW-DF2": 8.0, "RPBE": 9.0, "ωB97M-V": 6.7}, "spread_in_decades": 2.2}, {"celsius": 600, "log10_per_second": {"r²SCAN+rVV10": 9.2, "CCSD(T) on a cluster": 8.4, "HSE06-D3(BJ)": 9.2, "rev-vdW-DF2": 9.7, "RPBE": 10.3, "ωB97M-V": 8.9}, "spread_in_decades": 1.3}]}]}, "notes": ["In the adsorbed complex a proton is already shared or has passed to a base, and no other bond has changed. That is the lowest state found before the highest saddle.", "Where two minima follow each other on the path, the saddle between them wasn't located. They can differ in conformation or in bonding."], "states": {"about": "All of these are r²SCAN+rVV10's, unless a key names another method. An atom's number is its place in the cell, and a bonded neighbour is any atom within about 1.3 times the sum of the covalent radii, which at a saddle can be a mere contact. Energies count from the surface before the step, with any arriving gas far away. An imaginary wavenumber is from DFT's curvature along a direction that the optimiser's model gave, so its size is a lower limit. Stiff vibrations are the harmonic ones above 1300 cm⁻¹, of the atoms around the reacting bonds alone. A slab's gap and edges are those of the whole thin slab at its k-points, surface states and underside included, so they aren't the material's own. Where a molecule has no bound empty level, its LUMO is a state of its box. The dipole is the whole cell's, and is positive where its positive end is on top.", "in_order": [{"state": "the surface before the step", "is": "a minimum", "lengths_Å": {"Si79–O80": 1.64}, "stiff_vibrations_per_cm": [3867], "bonded_neighbours_Å": {"Si79": "O70 1.60, O100 1.63, O80 1.64, O68 1.64", "O80": "Si75 1.63, Si79 1.64"}, "bader_charges_e": {"Si79": 3.34, "O80": -1.67}, "gap_eV": {"r²SCAN+rVV10": 6.22, "HSE06-D3(BJ)": 7.34}, "band_edges_from_the_vacuum_eV": {"r²SCAN+rVV10": {"highest_filled": -8.15, "lowest_empty": -1.93}, "HSE06-D3(BJ)": {"highest_filled": -9.09, "lowest_empty": -1.75}}, "dipole_e_Å": -0.49, "angles_deg": {"Si79–O80–Si75": 117}}, {"state": "the first arriving gas", "is": "a molecule of HF", "lengths_Å": {"F102–H103": 0.92}, "stiff_vibrations_per_cm": [4095], "bonded_neighbours_Å": {"F102": "H103 0.92", "H103": "F102 0.92"}, "bader_charges_e": {"F102": -0.72, "H103": 0.72}, "homo_lumo_gap_eV": {"r²SCAN+rVV10": 9.73, "HSE06-D3(BJ)": 10.74}}, {"state": "the second arriving gas", "is": "a molecule of NH₃", "lengths_Å": {"N104–H105": 1.01}, "stiff_vibrations_per_cm": [1670, 1671, 3475, 3592, 3594], "bonded_neighbours_Å": {"N104": "H107 1.01, H105 1.01, H106 1.01", "H105": "N104 1.01"}, "bader_charges_e": {"N104": -1.05, "H105": 0.35}, "homo_lumo_gap_eV": {"r²SCAN+rVV10": 6.23, "HSE06-D3(BJ)": 6.76}}, {"state": "the adsorbed complex", "is": "a minimum off the path, the lowest that was found before the step's heavy atoms react, which may lie at another site", "energy_eV": -1.83, "lengths_Å": {"N104–H103": 1.2, "F102–H103": 1.23, "N104–H105": 1.02, "F102–H101": 1.61, "F102–H93": 1.71}, "bonded_neighbours_Å": {"H93": "O92 0.98", "H101": "O100 0.99", "F102": "H103 1.23", "H103": "N104 1.20, F102 1.23", "N104": "H106 1.02, H105 1.02, H107 1.02, H103 1.20", "H105": "N104 1.02"}, "bader_charges_e": {"H93": 0.66, "H101": 0.68, "F102": -0.79, "H103": 0.62, "N104": -1.1, "H105": 0.44, "sum over the atoms from the gas": 0.06}, "gap_eV": {"r²SCAN+rVV10": 6.0, "HSE06-D3(BJ)": 7.15}, "dipole_e_Å": -0.78}, {"state": "the path's start", "is": "a minimum", "energy_eV": -1.57, "lengths_Å": {"Si79–F102": 3.3, "N104–H103": 1.17, "O80–H105": 2.87, "F102–H103": 1.27, "N104–H105": 1.02, "Si79–O80": 1.66}}, {"state": "saddle 1", "is": "a saddle", "energy_eV": -1.06, "lengths_Å": {"Si79–F102": 2.29, "N104–H103": 1.29, "O80–H105": 2.92, "F102–H103": 1.13, "N104–H105": 1.02, "Si79–O80": 1.65}, "angles_deg": {"H103–F102–Si79": 103, "O80–Si79–F102": 82, "F102–H103–N104": 175, "H105–N104–H103": 109, "N104–H105–O80": 105, "Si79–O80–H105": 96}, "imaginary_wavenumber_per_cm": 149, "bonded_neighbours_Å": {"Si79": "O70 1.62, O100 1.64, O80 1.65, O68 1.69, F102 2.29", "O80": "Si75 1.62, Si79 1.65", "F102": "H103 1.13, Si79 2.29", "H103": "F102 1.13, N104 1.29", "N104": "H107 1.01, H105 1.02, H106 1.02, H103 1.29", "H105": "N104 1.02"}, "bader_charges_e": {"Si79": 3.34, "O80": -1.67, "F102": -0.79, "H103": 0.64, "N104": -1.1, "H105": 0.42}, "gap_eV": {"r²SCAN+rVV10": 6.23, "HSE06-D3(BJ)": 7.37}, "dipole_e_Å": -0.39}, {"state": "intermediate 1", "is": "a minimum", "energy_eV": -1.36, "lengths_Å": {"Si79–F102": 1.74, "N104–H103": 1.05, "O80–H105": 3.16, "F102–H103": 1.62, "N104–H105": 1.02, "Si79–O80": 1.67}}, {"state": "intermediate 2", "is": "a minimum", "energy_eV": -1.09, "lengths_Å": {"Si79–F102": 1.6, "N104–H103": 1.02, "O80–H105": 1.52, "F102–H103": 4.11, "N104–H105": 1.09, "Si79–O80": 1.92}}, {"state": "saddle 2", "is": "a saddle", "energy_eV": -1.07, "lengths_Å": {"Si79–F102": 1.59, "N104–H103": 1.02, "O80–H105": 1.33, "F102–H103": 4.11, "N104–H105": 1.18, "Si79–O80": 2.12}, "angles_deg": {"H103–F102–Si79": 63, "O80–Si79–F102": 81, "F102–H103–N104": 87, "H105–N104–H103": 109, "N104–H105–O80": 176, "Si79–O80–H105": 109}, "imaginary_wavenumber_per_cm": 149, "bonded_neighbours_Å": {"Si79": "F102 1.59, O70 1.65, O68 1.65, O100 1.71, O80 2.12", "O80": "Si75 1.60, Si79 2.12", "F102": "Si79 1.59", "H103": "N104 1.02", "N104": "H107 1.01, H103 1.02, H106 1.02, H105 1.18", "H105": "N104 1.18"}, "bader_charges_e": {"Si79": 3.35, "O80": -1.57, "F102": -0.86, "H103": 0.45, "N104": -1.1, "H105": 0.59}, "gap_eV": {"r²SCAN+rVV10": 5.85, "HSE06-D3(BJ)": 6.97}, "dipole_e_Å": -0.37}, {"state": "the path's end", "is": "a minimum", "energy_eV": -1.64, "lengths_Å": {"Si79–F102": 1.58, "N104–H103": 1.02, "O80–H105": 1.01, "F102–H103": 4.71, "N104–H105": 1.65, "Si79–O80": 3.4}, "stiff_vibrations_per_cm": [1662, 1671, 2765, 3457, 3566, 3582, 3708], "bonded_neighbours_Å": {"Si79": "F102 1.58, O70 1.61, O68 1.62, O100 1.63", "O80": "H105 1.01, Si75 1.58", "F102": "Si79 1.58", "H103": "N104 1.02", "N104": "H107 1.01, H106 1.01, H103 1.02", "H105": "O80 1.01"}, "bader_charges_e": {"Si79": 3.35, "O80": -1.52, "F102": -0.86, "H103": 0.4, "N104": -1.08, "H105": 0.65}, "gap_eV": {"r²SCAN+rVV10": 5.6, "HSE06-D3(BJ)": 6.62}, "dipole_e_Å": -0.48}, {"state": "the surface after the step", "is": "a minimum", "lengths_Å": {"Si79–F102": 1.58, "O80–H105": 0.96, "Si79–O80": 3.4}, "stiff_vibrations_per_cm": [3708, 3888], "bonded_neighbours_Å": {"Si79": "F102 1.58, O70 1.62, O100 1.62, O68 1.62", "O80": "H105 0.96, Si75 1.61", "F102": "Si79 1.58", "H105": "O80 0.96"}, "bader_charges_e": {"Si79": 3.35, "O80": -1.44, "F102": -0.86, "H105": 0.62}, "gap_eV": {"r²SCAN+rVV10": 6.11, "HSE06-D3(BJ)": 7.25}, "band_edges_from_the_vacuum_eV": {"r²SCAN+rVV10": {"highest_filled": -8.16, "lowest_empty": -2.05}, "HSE06-D3(BJ)": {"highest_filled": -9.11, "lowest_empty": -1.86}}, "dipole_e_Å": -0.66}, {"state": "the leaving gas", "is": "a molecule of NH₃", "lengths_Å": {"N104–H103": 1.01}, "stiff_vibrations_per_cm": [1670, 1671, 3472, 3592, 3594], "bonded_neighbours_Å": {"H103": "N104 1.01", "N104": "H106 1.01, H103 1.01, H107 1.01"}, "bader_charges_e": {"H103": 0.35, "N104": -1.05}, "homo_lumo_gap_eV": {"r²SCAN+rVV10": 6.23, "HSE06-D3(BJ)": 6.76}}]}, "structures": {"about": "Positions in Å of the reacting groups and the atoms that hold them, with the vacuum along +z. The minima and saddles are r²SCAN+rVV10's. The slab is periodic in its plane, so two bonded atoms may be printed a cell apart.", "the path's start": "O68 11.73 6.12 13.35; O70 9.73 7.14 14.77; Si75 13.22 8.45 14.37; Si79 11.23 6.54 14.86; O80 12.16 7.80 15.41; O100 11.35 5.26 15.82; F102 9.63 5.98 17.69; H103 9.43 7.23 17.62; N104 9.18 8.36 17.43; H105 9.93 8.79 16.90; H106 8.33 8.39 16.85; H107 9.03 8.88 18.29", "saddle 1": "O68 11.74 6.19 13.34; O70 9.75 7.15 14.59; Si75 13.23 8.42 14.37; Si79 11.22 6.53 14.90; O80 12.22 7.73 15.43; O100 11.34 5.05 15.59; F102 10.36 6.79 17.01; H103 10.00 7.86 17.02; N104 9.55 9.07 16.93; H105 10.11 9.58 16.25; H106 8.60 9.03 16.58; H107 9.56 9.58 17.80", "saddle 2": "O68 11.70 6.18 13.22; O70 9.69 7.00 14.94; Si75 13.15 8.39 14.37; Si79 11.01 6.05 14.71; O80 12.05 7.78 15.36; O100 10.21 4.57 14.42; F102 11.80 5.43 15.96; H103 9.55 8.81 16.64; N104 10.37 9.34 16.38; H105 11.18 8.60 15.94; H106 10.12 9.98 15.63; H107 10.71 9.88 17.17", "the path's end": "O68 11.55 5.98 13.06; O70 9.78 6.71 14.92; Si75 13.11 8.45 14.62; Si79 10.76 5.54 14.41; O80 12.39 8.07 15.98; O100 9.88 4.19 14.20; F102 11.82 5.13 15.51; H103 9.45 9.11 16.32; N104 10.27 9.45 16.81; H105 11.60 8.61 16.31; H106 10.35 10.45 16.65; H107 10.08 9.32 17.80"}, "notes_on_the_results": {"doubts": ["At the path's start F102–H103 parted already. No saddle was located for that, and one may lie higher."]}, "run_times": ["search for the lowest product with the learned potential PET-MAD and D3(BJ), 2 runs (103 to 107 atoms): 483 to 565 s each on 16 vCPUs (Intel Xeon).", "search for the step's paths with the learned potential PET-MAD and D3(BJ) (107 atoms): 9,418 s on 16 vCPUs (AMD EPYC).", "starts for a second search with the learned potential PET-MAD and D3(BJ) (107 atoms): 387 s on 8 vCPUs (Intel Xeon).", "searches for saddles and their ends with a learned potential, and not DFT (107 atoms): 196 s on one shared H100.", "single points on a second search's paths with the learned potential PET-MAD and D3(BJ) (107 atoms): 296 s on 4 vCPUs (AMD EPYC).", "r²SCAN+rVV10 relaxation, with the learned potential PET-MAD choosing the steps, 16 runs (101 to 107 atoms): 47 to 307 s each on 16 vCPUs (AMD EPYC, AMD EPYC 9755, Intel Xeon, Intel Xeon 6975P-C, Intel Xeon Platinum 8375C).", "r²SCAN+rVV10 single point, with a search for lower electronic states, 22 runs (101 to 107 atoms): 50 to 204 s each on 16 vCPUs (AMD EPYC, AMD EPYC 9755, Intel Xeon, Intel Xeon 6975P-C).", "r²SCAN+rVV10 relaxation of a molecule in the DFT code, with the learned potential PET-MAD choosing the steps, 4 runs (2 to 4 atoms): 11 to 56 s each on 8 vCPUs (AMD EPYC, Intel Xeon).", "r²SCAN+rVV10 single point of a molecule in the DFT code, with a search for lower electronic states, 4 runs (2 to 4 atoms): 17 to 58 s each on 8 vCPUs (AMD EPYC, Intel Xeon).", "r²SCAN+rVV10 search for saddles and their ends in the DFT code, with the learned potential PET-MAD choosing the steps (107 atoms): 1,064 s on 16 vCPUs (AMD EPYC).", "first guesses at the step's saddles with the learned potential PET-MAD and D3(BJ) (103 atoms): 535 s on 16 vCPUs (AMD EPYC).", "relaxations with a learned potential, and not DFT (103 atoms): 41 s on one shared H100.", "checks of the proposed structures with the learned potential PET-MAD and D3(BJ) (103 atoms): 33 s on 8 vCPUs (Intel Xeon).", "rev-vdW-DF2 single point, with a search for lower electronic states, 2 runs (101 to 103 atoms): 48 to 75 s each on 16 vCPUs (AMD EPYC, AMD EPYC 9755).", "RPBE single point, with a search for lower electronic states, 2 runs (101 to 103 atoms): 36 to 48 s each on 16 vCPUs (AMD EPYC 9755, Intel Xeon).", "HSE06-D3(BJ) single point, with a search for lower electronic states (103 atoms): 282 s on 16 vCPUs (Intel Xeon).", "ωB97M-V single point, with a search for lower electronic states (103 atoms): 484 s on 16 vCPUs (AMD EPYC).", "rev-vdW-DF2 single point of a molecule in the DFT code, with a search for lower electronic states, 3 runs (2 to 4 atoms): 9 to 39 s each on 8 vCPUs (AMD EPYC, Intel Xeon).", "RPBE single point of a molecule in the DFT code, with a search for lower electronic states, 3 runs (2 to 4 atoms): 6 to 17 s each on 8 vCPUs (AMD EPYC, Intel Xeon).", "HSE06-D3(BJ) single point of a molecule in the DFT code, with a search for lower electronic states, 3 runs (2 to 4 atoms): 12 to 40 s each on 8 vCPUs (AMD EPYC, Intel Xeon).", "ωB97M-V single point of a molecule in the DFT code, with a search for lower electronic states, 3 runs (2 to 4 atoms): 30 to 121 s each on 8 vCPUs (AMD EPYC, Intel Xeon).", "HSE06-D3(BJ) single point, with a search for lower electronic states (101 atoms): 22 s on one H100.", "ωB97M-V single point, with a search for lower electronic states (101 atoms): 24 s on one H200.", "rev-vdW-DF2 single points on 5 structures in the DFT code, with a search for lower electronic states (107 atoms): 205 s on 16 vCPUs (AMD EPYC).", "RPBE single points on 5 structures in the DFT code, with a search for lower electronic states (107 atoms): 219 s on 16 vCPUs (AMD EPYC 9755).", "HSE06-D3(BJ) single points on 5 structures in the DFT code, with a search for lower electronic states (107 atoms): 1,068 s on 16 vCPUs (AMD EPYC).", "ωB97M-V single points on 5 structures in the DFT code, with a search for lower electronic states (107 atoms): 2,467 s on 16 vCPUs (Intel Xeon).", "r²SCAN+rVV10 force constants by finite differences in the DFT code, 6 runs (101 to 107 atoms): 628 to 1,671 s each on 16 vCPUs (AMD EPYC, Intel Xeon).", "r²SCAN+rVV10 force constants by finite differences in the DFT code, 3 runs (2 to 4 atoms): 25 to 189 s each on 8 vCPUs (AMD EPYC, Intel Xeon).", "search for adsorbed complexes with the learned potential PET-MAD and D3(BJ), 2 runs (107 atoms): 1,155 to 1,672 s each on 16 vCPUs (AMD EPYC).", "single points of a molecule or a capped cluster in HSE06-D3(BJ), ωB97M-V, r²SCAN+rVV10, in a triple-zeta basis, in the DFT code, 11 runs (2 to 18 atoms): 3 to 35 s each on 8 vCPUs (AMD EPYC, Intel Xeon).", "CCSD(T) of a molecule or a capped cluster in a triple-zeta basis, with MP2 in a quadruple-zeta one, in the DFT code, 8 runs (12 to 18 atoms): 25 to 70 s each on 16 vCPUs (AMD EPYC, Intel Xeon).", "CCSD(T) of a molecule or a capped cluster in a triple-zeta basis, with MP2 in a quadruple-zeta one, in the DFT code, 3 runs (2 to 4 atoms): 4 to 5 s each on 8 vCPUs (AMD EPYC, Intel Xeon)."]}